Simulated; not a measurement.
{"formula": "Al10Ge2O19", "space_group": "Cmc2_1", "property": "surface energy and band edges", "of": {"face": "(0 1 0)", "termination": "AlO2, with Al at 0.11 Å beneath it as cut"}, "method": {"name": "r²SCAN on a slab, with HSE06 for the band edges that are marked so", "program": "dft", "known_error": "In our tests on ten faces, ionisation energies were on average 0.4 eV off in HSE06 and 0.8 in r²SCAN, and up to 1.1 and 1.7 too low (MgO), and seven faces' affinities 0.3 and 0.4 eV off on average, and up to 0.9 and 1.2; the surface energy is untested."}, "notes": ["The band edges are the crystal's own, and leave out the face's states in the gap.", "The cut breaks 8.8 Al–O (1.71 to 1.75 Å) bonds per nm², for the two new faces together.", "The slab is bare and stoichiometric. A learned potential (PET-OMat) chose its cut and starting positions, from which r²SCAN relaxed it, with its middle held. A reconstruction may have been missed.", "The remaining notes are on the crystal's structure and ground state.", "The gap in r²SCAN is typically 20 to 30% too narrow, by our tests."], "caution": "Some of these results are doubtful; see the notes after them.", "structure": {"cell": {"a": 5.866, "b": 30.504, "c": 7.754}, "sites": [["Al", "4a", 0, 0.0236, 0], ["Al", "4a", 0, 0.0986, 0.3449], ["Al", "4a", 0, 0.2767, 0.0299], ["Al", "4a", 0, 0.3557, 0.3635], ["Al", "4a", 0, 0.4016, 0.8438], ["Al", "4a", 0, 0.4716, 0.5138], ["Al", "8b", 0.2431, 0.4411, 0.1712], ["Al", "8b", 0.2472, 0.3147, 0.6992], ["Ge", "4a", 0, 0.118, 0.9658], ["Ge", "4a", 0, 0.2552, 0.3871], ["O", "4a", 0, 0.0257, 0.6053], ["O", "4a", 0, 0.0758, 0.1267], ["O", "4a", 0, 0.0982, 0.7579], ["O", "4a", 0, 0.1535, 0.2719], ["O", "4a", 0, 0.2254, 0.139], ["O", "4a", 0, 0.282, 0.5899], ["O", "4a", 0, 0.3033, 0.2409], ["O", "4a", 0, 0.3428, 0.8011], ["O", "4a", 0, 0.4022, 0.2446], ["O", "4a", 0, 0.4275, 0.6506], ["O", "4a", 0, 0.4753, 0.0988], ["O", "8b", 0.2447, 0.1524, 0.9885], ["O", "8b", 0.2468, 0.0893, 0.4586], ["O", "8b", 0.2463, 0.2764, 0.8996], ["O", "8b", 0.249, 0.468, 0.3876]], "relaxed_in": "r²SCAN", "starting_structure": "a calculated one from the Materials Project", "slab": {"atoms": 124, "thickness_A": 30.5, "surface_cell": {"a": 5.87, "b": 7.75, "gamma": 90.0}}}, "values": {"surface_energy_J_per_m2": 1.66, "ionisation_energy_eV": 7.85, "electron_affinity_eV": 4.83, "ionisation_energy_hse06_eV": 8.68, "electron_affinity_hse06_eV": 4.52, "gap_at_face_eV": 2.24, "filled_surface_states_above_valence_top_eV": 0.78, "tensile_surface_stress_averaged_over_directions_N_per_m": 0.3, "outer_atoms_move_out_from_slab_middle_A": {"O": {"least": -0.26, "greatest": 0.08}, "Al": -0.43}}, "ground_state": {"method": "r²SCAN", "program": "dft", "energy_above_hull_meV_per_atom": 67, "magnetic_order": "none"}, "notes_on_the_results": {"notes": ["Relaxing forms new Al–O bonds of 1.82 Å in place of severed ones.", "Another cut of this face, which the learned potential puts about as low or lower, wasn't calculated to the end or failed a check."]}, "run_times": {"this_property": ["The learned potential PET-OMat, first guess at the structure, which DFT may not use (62 atoms): 29 s on 4 vCPUs (AMD EPYC).", "The learned potential PET-OMat, screening and relaxations of candidate slabs, 6 runs: from 4.2 min (at most 128 atoms, 1 face) to 12 min (at most 200 atoms, 7 faces) on 16 vCPUs, summing to 45 min.", "r²SCAN single point, 20 runs: from 14 s (62 atoms, 24 k-points) to 12 min (186 atoms, 40 k-points, cell with vacuum) on 16 vCPUs (AMD EPYC), summing to 74 min.", "r²SCAN single point (62 atoms, 6 k-points, cell with vacuum): 39 s on 4 vCPUs (AMD EPYC).", "r²SCAN single point, 2 runs (62 atoms): 29 s (32 k-points) and 5.2 min (400 k-points) on 16 vCPUs.", "r²SCAN single point, 2 runs (62 atoms): 7 s (350 k-points) and 7 s (360 k-points) on one H100 GPU.", "r²SCAN single point, 2 runs: 71 s (62 atoms, 30 k-points) and 3.0 min (124 atoms, 6 k-points, cell with vacuum) on 4 vCPUs (Intel Xeon 6975P-C).", "r²SCAN relaxation in a fixed cell (124 atoms, 6 k-points, cell with vacuum, 7 steps): 6 s on one H100 GPU.", "r²SCAN relaxation in a fixed cell, 3 runs (cell with vacuum): from 24 s (62 atoms, 9 k-points, 7 steps) to 2.7 min (186 atoms, 6 k-points, 7 steps) on 16 vCPUs (AMD EPYC), summing to 4.3 min.", "r²SCAN single point with band energies, 3 runs: from 13 s (62 atoms, 15 k-points, bands at 1 k-point) to 4.4 min (186 atoms, 6 k-points, bands at 14 k-points, cell with vacuum) on 16 vCPUs (AMD EPYC), summing to 6.6 min.", "HSE06 single point (62 atoms, 15 k-points): 34 s on 32 vCPUs (AMD EPYC).", "HSE06 single point, 2 runs (cell with vacuum): 64 s (62 atoms, 6 k-points) and 95 s (124 atoms, 2 k-points) on 16 vCPUs (AMD EPYC).", "Together these used 38 vCPU-hours and 20 s of an H100.", "These runs were for 8 cuts of its faces together."]}}